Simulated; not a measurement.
{"guest": "Sn", "face": "θ-CuAl₂(001)", "about": "Sn in place of Al, from the face inwards. That bears on whether it gathers at the face of a growing film of CuAl2, or is buried in it. The face was cut from the crystal with a = 6.04, c = 4.87 Å, with Al outermost.", "method": "Plane-wave PAW DFT in VASP 6.6.1, with its usual datasets at 450 eV. rev-vdW-DF2 made the structures, from the proposals of the learned potential PET-MAD. RPBE, BEEF-vdW and r²SCAN+rVV10 are single points on those, with all lengths scaled to each one's own lattice. The face is an ideal one, in a small cell with no other defect, and energies are electronic unless they say otherwise. The slab is Al48Cu20, 11.9 Å thick with its lowest 24 atoms held, in a cell of 0.73 nm² by 25.7 Å. Its k-mesh is 3×3 for structures and 4×4 shifted for energies, which are extrapolated from a Gaussian smearing of 0.2 eV, and have a dipole correction. The slab's runs have no spin, and each state was tested for a magnet from one start in rev-vdW-DF2. Against rev-vdW-DF2's, lengths are +1.1% in RPBE, +0.4% in BEEF-vdW, -1.1% in r²SCAN+rVV10. The guest is counted from solid α-Sn, and the atom that it replaces from solid Al, which needn't be in equilibrium with this compound.", "search": "One Al atom was replaced in each of 3 of its planes. At each site, PET-MAD relaxed 32 starts up to 1.5 Å off the site, and DFT the lowest one or two that stayed within 2.4 Å of it and left the other atoms on theirs. Any structure in which whole planes of the film had slid was set aside, even if lower, since these values are for the unfaulted film. The guest may be lower between the atoms, on top of the face, or where a neighbour has filled the site, none of which is sought here, and nor is any barrier.", "known_errors": ["Our check against measurements, mostly quoted ones, had only lone atoms in pure metals, with no halogen and only two on a lattice site. It added the interstitials' zero-point energies. For the deepest H's energy against the enthalpy of solution in the bulk, in 14 cases (H), rev-vdW-DF2 was off by a mean 0.11 eV (24% of their mean size), and by 21% in the changes between them, which met our mark. The first figure is 42% in RPBE, 52% in BEEF-vdW and 23% in r²SCAN+rVV10. For the face's state against the deepest, beside the enthalpy of segregation, in 15 cases (C, S, Si and H), rev-vdW-DF2 was off by a mean 0.29 eV (23% of their mean size), and by 56% in the changes between them, which missed our mark. The first figure is 25% in RPBE, 25% in BEEF-vdW and 30% in r²SCAN+rVV10. Those on a lattice site were off by 0.70 eV (50%) and 0.75 eV (79%), against measurements that we had marked beforehand as weak.", "In random samples, the differences between a case's states and tops moved by a mean 0.01 eV (1% of their mean size) and at most 0.10 eV, in 174 cases, with two more k-points each way in rev-vdW-DF2. Lone atoms' formation energies then moved by a mean 0.01 eV (1% of their mean size) and at most 0.14 eV, in 171 cases. The Bader charges' grid wasn't tested.", "Our DFT code, a second code with its own datasets, differed on the energies between states and tops by a mean 0.02 eV (1% of their mean size) and at most 0.14 eV, in 122 cases, and in r²SCAN+rVV10 by a mean 0.02 eV (1% of their mean size) and at most 0.15 eV, in 122 cases. It didn't repeat the formation energies.", "On lattice sites, a larger slab moved those differences in rev-vdW-DF2 by a mean 0.11 eV (13% of their mean size) and at most 0.53 eV, in 18 cases, and the formation energies by a mean 0.09 eV (5% of their mean size) and at most 0.59 eV, in 20 cases.", "Between the atoms, a larger slab moved those differences in rev-vdW-DF2 by a mean 0.08 eV (4% of their mean size) and at most 0.37 eV, in 9 cases, and the formation energies by a mean 0.05 eV (4% of their mean size) and at most 0.20 eV, in 9 cases.", "With three times the starts, on the same potential, 1 of 119 states and 1 of 15 tops were new or over 0.05 eV lower."], "sites": [{"site_under_the_outermost_atoms_Å": 0.0, "the_guest_lies": "in the site", "formation_energy_eV": {"rev-vdW-DF2": -0.2, "RPBE": -0.19, "BEEF-vdW": -0.24, "r²SCAN+rVV10": -0.1, "range": "0.14 eV, 77% of their mean size", "signs": "agree"}, "energy_over_that_at_4.7_Å_eV": {"rev-vdW-DF2": -0.91, "RPBE": -0.97, "BEEF-vdW": -1.04, "r²SCAN+rVV10": -1.0, "range": "0.13 eV, 13% of their mean size", "signs": "agree"}, "in_rev-vdW-DF2": {"move_off_the_site_Å": 0.78, "height_over_the_clean_face's_outermost_atoms_Å": 0.71, "nearest_neighbours_Å": {"Cu": [2.76, 2.76], "Al": [2.94, 3.06, 3.06, 3.12]}, "bader_charge_e": -0.04, "largest_move_of_a_film_atom_Å": 0.14, "it_and_its_neighbours_Å": "Sn 0.00 0.00 0.71; Cu -0.49 -2.15 -0.95; Cu -0.49 2.15 -0.95; Al 2.83 0.00 -0.07; Al -2.67 1.33 0.01; Al -2.67 -1.33 0.00; Al -1.19 0.00 -2.18"}}, {"site_under_the_outermost_atoms_Å": 2.3, "the_guest_lies": "in the site", "formation_energy_eV": {"rev-vdW-DF2": 0.75, "RPBE": 0.84, "BEEF-vdW": 0.85, "r²SCAN+rVV10": 0.97, "range": "0.22 eV, 26% of their mean size", "signs": "agree"}, "energy_over_that_at_4.7_Å_eV": {"rev-vdW-DF2": 0.04, "RPBE": 0.06, "BEEF-vdW": 0.05, "r²SCAN+rVV10": 0.07, "range": "0.03 eV, of values near zero", "signs": "agree"}, "in_rev-vdW-DF2": {"move_off_the_site_Å": 0.11, "height_over_the_clean_face's_outermost_atoms_Å": -2.23, "nearest_neighbours_Å": {"Cu": [2.66, 2.66, 2.73, 2.73], "Al": [2.77, 2.97, 3.02, 3.04, 3.05, 3.13, 3.13, 3.2, 3.2]}, "bader_charge_e": -0.36, "largest_move_of_a_film_atom_Å": 0.23, "it_and_its_neighbours_Å": "Sn 0.00 0.00 -2.23; Cu -0.91 -2.19 -3.42; Cu -0.91 2.19 -3.42; Cu -0.90 2.16 -0.83; Cu -0.90 -2.16 -0.82; Al 2.77 0.00 -2.27; Al -1.86 0.00 0.09; Al -1.70 0.00 -4.73; Al 1.29 -1.38 0.16; Al 1.30 1.38 0.16; Al 1.26 1.38 -4.73; Al 1.26 -1.38 -4.73; Al 1.27 -2.94 -2.25; Al 1.27 2.94 -2.25"}}, {"site_under_the_outermost_atoms_Å": 4.7, "the_guest_lies": "in the site", "formation_energy_eV": {"rev-vdW-DF2": 0.71, "RPBE": 0.78, "BEEF-vdW": 0.8, "r²SCAN+rVV10": 0.9, "range": "0.19 eV, 24% of their mean size", "signs": "agree"}, "in_rev-vdW-DF2": {"move_off_the_site_Å": 0.13, "height_over_the_clean_face's_outermost_atoms_Å": -4.66, "nearest_neighbours_Å": {"Cu": [2.67, 2.67, 2.69, 2.69], "Al": [2.76, 3.0, 3.01, 3.09, 3.09, 3.11, 3.11, 3.19, 3.19]}, "bader_charge_e": -0.32, "largest_move_of_a_film_atom_Å": 0.17, "it_and_its_neighbours_Å": "Sn 0.00 0.00 -4.66; Cu 0.93 2.18 -5.88; Cu 0.93 -2.18 -5.88; Cu 0.93 -2.18 -3.40; Cu 0.93 2.18 -3.40; Al -2.76 0.00 -4.65; Al 1.73 0.00 -7.12; Al 1.74 0.00 -2.20; Al -1.25 1.39 -7.12; Al -1.25 -1.39 -7.12; Al -1.23 -1.38 -2.17; Al -1.23 1.38 -2.17; Al -1.24 2.94 -4.66; Al -1.24 -2.94 -4.66"}}], "run_times": ["rev-vdW-DF2 single points on a crystal at several volumes in VASP, 3 runs (1 to 6 atoms): 364 to 532 s each on 16 vCPUs (AMD EPYC).", "RPBE single points on a crystal at several volumes in VASP, 3 runs (1 to 6 atoms): 19 to 125 s each on 16 vCPUs (AMD EPYC, Intel Xeon).", "BEEF-vdW single points on a crystal at several volumes in VASP, 3 runs (1 to 6 atoms): 347 to 625 s each on 16 vCPUs (AMD EPYC, Intel Xeon).", "r²SCAN+rVV10 single points on a crystal at several volumes in VASP, 3 runs (1 to 6 atoms): 100 to 693 s each on 16 vCPUs (AMD EPYC).", "a search with the learned potential PET-MAD, 4 runs (68 atoms): 50 to 97 s each on 16 vCPUs (AMD EPYC, Intel Xeon).", "rev-vdW-DF2 relaxation of a slab in VASP, with the learned potential PET-MAD choosing the steps, 7 runs (68 atoms): 459 to 1,039 s each on 16 vCPUs (AMD EPYC, Intel Xeon).", "rev-vdW-DF2 single point on a slab in VASP, with Bader's charges by critic2, 4 runs (68 atoms): 421 to 861 s each on 16 vCPUs (AMD EPYC).", "RPBE, BEEF-vdW and r²SCAN+rVV10 single points on a slab in VASP, 4 runs (68 atoms): 2,288 to 3,144 s each on 16 vCPUs (AMD EPYC, Intel Xeon).", "rev-vdW-DF2 test for spin in VASP, 4 runs (68 atoms): 1,253 to 4,735 s each on 16 vCPUs (AMD EPYC, Intel Xeon)."]}